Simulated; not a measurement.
{"formula": "Li4FePtO6", "space_group": "C2", "property": "electric field gradients and quadrupole couplings", "method": {"name": "r²SCAN+U (U = 2.5 eV on Fe)", "program": "dft", "known_error": "In our tests on 74 crystals, none a known magnet or with a U, 83 quadrupole couplings lay typically 10% from the measured ones, but small ones can be far off, and in four salts with nearly degenerate d orbitals Fe's Mössbauer splittings were mostly 1.6 to 3 times too large."}, "notes": ["The gradients are for atoms at rest. Vzz is the tensor's principal value of largest size. A coupling is the size of eQVzz/h, for the isotope's tabulated quadrupole moment Q (Stone, IAEA, INDC(NDS)-0833, 2021). A site's number counts its element's sites in the structure's order.", "Spin–orbit coupling is left out, which can move the gradients at and beside Pt. In our tests it moved some heavy elements' by next to nothing, and Bi's in Bi₂Se₃ by over half.", "The gradients are those of the magnetic state, whose order, uneven filling of the orbitals or slight distortion can give a site a gradient or an asymmetry that the structure's symmetry forbids. Where it makes a site's atoms differ, the largest is given. An NQR line leaves out the hyperfine field of that order, which would split it.", "The remaining notes are on the crystal's structure and ground state.", "r²SCAN+U can choose the wrong magnetic order, or give one to a crystal that really has none."], "caution": "Some of these results are doubtful; see the notes after them.", "values": {"sites": {"Li1": {"Vzz_1e21_V_per_m2": 0.07, "asymmetry": 0.54, "Vzz_axis": "at 75° to its shortest bond (to O)", "isotope": "7Li", "quadrupole_coupling_size_MHz": 0.063, "highest_NQR_line_MHz": 0.033}, "Li2": {"Vzz_1e21_V_per_m2": 0.07, "asymmetry": 0.98, "isotope": "7Li", "quadrupole_coupling_size_MHz": 0.072, "highest_NQR_line_MHz": 0.042}, "Li3": {"Vzz_1e21_V_per_m2": -0.11, "asymmetry": 0.2, "Vzz_axis": "at 14° to its shortest bond (to O)", "isotope": "7Li", "quadrupole_coupling_size_MHz": 0.111, "highest_NQR_line_MHz": 0.056}, "Li4": {"Vzz_1e21_V_per_m2": -0.02}, "Fe": {"Vzz_1e21_V_per_m2": 0.74, "asymmetry": 0.06}, "Pt": {"Vzz_1e21_V_per_m2": null}, "O1": {"Vzz_1e21_V_per_m2": 9.42, "asymmetry": 0.91, "isotope": "17O", "quadrupole_coupling_size_MHz": 5.83, "highest_NQR_line_MHz": 1.57}, "O2": {"Vzz_1e21_V_per_m2": -9.22, "asymmetry": 0.99, "isotope": "17O", "quadrupole_coupling_size_MHz": 5.7, "highest_NQR_line_MHz": 1.51}, "O3": {"Vzz_1e21_V_per_m2": 9.7, "asymmetry": 0.8, "isotope": "17O", "quadrupole_coupling_size_MHz": 6.01, "highest_NQR_line_MHz": 1.64}}}, "structure": {"cell": {"a": 5.093, "b": 8.829, "c": 5.061, "beta": 109.78}, "sites": [["Li", "2a", 0, 0, 0], ["Li", "2a", 0, 0.322, 0], ["Li", "2a", 0, 0.6632, 0], ["Li", "2b", 0, 0.1615, 0.5], ["Fe", "2b", 0, 0.4931, 0.5], ["Pt", "2b", 0, 0.8274, 0.5], ["O", "4c", 0.2299, 0.6606, 0.7349], ["O", "4c", 0.2453, 0.487, 0.2698], ["O", "4c", 0.2478, 0.8356, 0.2646]], "relaxed_in": "r²SCAN+U (U = 2.5 eV on Fe)", "starting_structure": "a calculated one from the Open Quantum Materials Database"}, "ground_state": {"method": "r²SCAN+U", "program": "dft", "energy_above_hull_meV_per_atom": 5, "magnetic_order": "ferromagnetic"}, "notes_on_the_results": {"notes": ["In 10²¹ V/m², Vzz comes out as +4.03 (asymmetry 0.48) at Pt. That isn't given as a value, since it's what is left of large parts that cancel, on which our codes have disagreed.", "At Fe, O1, O2 and O3, a coarser mesh of k-points may change the gradient by up to a quarter, or by 0.04 × 10²¹ V/m² where it is small.", "At Li4 the asymmetry comes out as 0.15, with Vzz at 55° to its shortest bond (to O), and 7Li's coupling and highest NQR line as 0.023 and 0.012 MHz. Only Vzz is given as a value, and it shows only that the gradient is near zero, since in a metal so small a one may be mostly the k-mesh's noise.", "Where the asymmetry is near 1, Vzz's sign and axis say little.", "The remaining notes are on the crystal's structure and ground state.", "The electrons with a U may settle in several states, and this is the lowest that a search found in this cell.", "The ground state's Fermi level lies about 0.3 eV below a gap of about 1.8 eV, with 1 hole between them for every 12 atoms.", "The crystal comes out as a metal with its U, which suits insulators: a U favours moments, and an order of charges or orbitals that would open a gap can be missed."]}, "run_times": {"this_property": ["r²SCAN+U single point with electric field gradients, 2 runs (12 atoms, spin-polarised): 77 s (864 k-points) and 1.8 min (2,028 k-points) on 16 vCPUs."]}}